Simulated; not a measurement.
{"formula": "SiAs4Se8", "space_group": "F-43m", "property": "Seebeck coefficient against doping and temperature", "of": {"carriers": "electrons"}, "method": {"name": "Boltzmann equation at a constant relaxation time, on HSE06's bands with spin–orbit coupling, as our own script fitted them to its levels and r²SCAN's", "program": "The DFT code and BoltzTraP2 26.3.1", "known_error": "In our tests on 16 doped crystals with gaps under 1 eV in r²SCAN, it missed 66 measured coefficients by 20 μV/K in the median, and nine in ten by under 70."}, "notes": ["BoltzTraP2 interpolated the bands from 101 k-points that symmetry leaves distinct, and misses further points near the edges by about 1 meV.", "Each mass is that of one parabolic band with as many electrons and the same conductivity or Seebeck coefficient. Those are of the electrons alone, and count the undoped crystal's own among them.", "While one sign of carrier conducts, the coefficient depends on how the relaxation time changes with energy, and not on its length. The second set of values has scattering in proportion to the density of states, which in doped crystals missed measurements by more, nearly always falling short, and sometimes had the wrong sign.", "The highest power factor is sought among the dopings of 10¹⁷ to 10²¹ per cm³ that give the coefficient the carriers' own sign, and leave the Fermi level within 0.5 eV of the gap.", "Doping only moves the Fermi level in the static crystal's bands, which is crude at 10²¹ per cm³. Phonon drag and polarons are left out, and whether the crystal can be so doped or so heated isn't calculated."], "caution": "Some of these results are doubtful; see the notes after them.", "values": {"net_doping_per_cm3": [1e+18, 1e+19, 1e+20, 1e+21], "seebeck_coefficient_microvolt_per_K": {"300 K": [-418, -227, -78, -19], "600 K": [-512, -316, -140, -36], "900 K": [-525, -370, -185, -52]}, "seebeck_coefficient_with_scattering_by_density_of_states_microvolt_per_K": {"300 K": [-364, -178, -44, 10], "600 K": [-454, -259, -89, 13], "900 K": [-494, -309, -126, 7]}, "conductivity_over_relaxation_time_1e18_per_ohm_m_s": {"300 K": [0.13, 1.3, 11, 69], "600 K": [0.12, 1.2, 11, 66], "900 K": [0.12, 1.1, 9.9, 62]}, "undoped_seebeck_coefficient_microvolt_per_K": {"600 K": -347, "900 K": -237}, "undoped_seebeck_coefficient_with_scattering_by_density_of_states_microvolt_per_K": {"600 K": -763, "900 K": -525}, "undoped_conductivity_over_relaxation_time_1e18_per_ohm_m_s": {"600 K": 0.0009, "900 K": 0.039}, "undoped_carriers_of_each_sign_per_cm3": {"600 K": 5400000000000000.0, "900 K": 2.6e+17}, "fermi_level_above_the_conduction_band_bottom_eV": {"300 K": [-0.06, 0.01, 0.13, 0.47], "600 K": [-0.18, -0.06, 0.11, 0.46], "900 K": [-0.32, -0.14, 0.07, 0.44]}, "conductivity_mass_in_electron_masses": {"300 K": [0.22, 0.22, 0.25, 0.41], "600 K": [0.24, 0.24, 0.26, 0.43], "900 K": [0.27, 0.27, 0.29, 0.46]}, "seebeck_mass_in_electron_masses": {"300 K": [0.56, 0.56, 0.58, 0.62], "600 K": [0.58, 0.58, 0.59, 0.6], "900 K": [0.59, 0.59, 0.61, 0.58]}, "highest_power_factor_over_relaxation_time_1e10_W_per_m_K2_s": {"300 K": 7.9, "600 K": 21, "900 K": 35}, "doping_at_that_power_factor_per_cm3": {"300 K": 3e+19, "600 K": 1e+20, "900 K": 2e+20}, "seebeck_coefficient_at_that_power_factor_microvolt_per_K": {"300 K": -137, "600 K": -140, "900 K": -148}, "gap_of_these_bands_eV": 0.98}, "structure": {"cell": {"a": 10.911}, "sites": [["Si", "4a", 0, 0, 0], ["As", "16e", 0.3853, 0.3853, 0.3853], ["Se", "16e", 0.1207, 0.1207, 0.1207], ["Se", "16e", 0.6193, 0.6193, 0.6193]], "relaxed_in": "r²SCAN+rVV10", "starting_structure": "a calculated one from the Open Quantum Materials Database"}, "ground_state": {"method": "r²SCAN+rVV10", "program": "dft", "energy_above_hull_meV_per_atom": 49, "magnetic_order": "none"}, "notes_on_the_results": {"notes": ["The bands are r²SCAN's, corrected by a fit to HSE06's own levels at 33 k-points. Near the edges the fit misses a point that is left out of it by about 2 meV, on average.", "The bands have a gap of 0.98 eV, against a gap of 0.67 eV in r²SCAN with spin–orbit coupling.", "Within 0.3 eV of their bottom, the conduction bands have minima at L (4 valleys). Valleys with a barrier of under 15 meV between them count as one.", "The undoped crystal's own electrons and holes change the coefficient by 10 μV/K or more up to 10¹⁸ per cm³ at 900 K, and the second set's often at heavier doping and lower temperature too. Those values hang on the gap, and on giving electrons and holes the same relaxation time.", "The undoped values hang on the gap, and the coefficient above all on the assumption that electrons and holes have the same relaxation time. At 600 K they hold only for a perfect crystal, since a real one's defects can outnumber so few carriers. At 300 K the gap is too wide for the sums to give them.", "The remaining notes are on the crystal's structure and ground state.", "At its size, the gap in r²SCAN+rVV10 is typically 20 to 40% too narrow, by our tests, and can be under half the real one."]}, "run_times": {"this_property": ["r²SCAN single point, 2 runs (13 atoms): 17 s (5×5×5 k-mesh) and 18 s (3×3×3 k-mesh) on 4 vCPUs (Intel Xeon Platinum 8259CL).", "r²SCAN single point with band energies, 2 runs (13 atoms, 4×4×4 k-mesh): 17 s (bands at 21 k-points) and 30 s (bands at 34 k-points) on 4 vCPUs.", "r²SCAN+SOC single point with band energies, 7 runs (13 atoms, 4×4×4 k-mesh): from 13 s (bands at 3 k-points) to 69 s (bands at 62 k-points) on 16 vCPUs (AMD EPYC), summing to 3.3 min.", "Gaussian-process model of a hybrid's correction to the bands, 3 runs: 1 to 2 s each on 4 vCPUs (AMD EPYC), summing to 4 s.", "HSE06+SOC single point with band energies, 4 runs (13 atoms, 16 k-points, light settings): from 97 s (bands at 6 k-points) to 1.9 min (bands at 9 k-points) on 32 vCPUs (AMD EPYC), summing to 7.0 min.", "BoltzTraP2, band interpolation and Boltzmann transport (13 atoms, 16 bands, 101 irreducible k-points): 6 s on 4 vCPUs (AMD EPYC).", "BoltzTraP2, band interpolation and search for valleys (13 atoms, 16 bands, 101 irreducible k-points): 5 s on 4 vCPUs (AMD EPYC).", "Together these used 4.7 vCPU-hours."]}}